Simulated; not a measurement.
{"formula": "CrFeAs4", "space_group": "P2/m", "property": "a calculation that gave no result", "of": {"calculation": "magnetocrystalline anisotropy", "settings": {"functional": "r2SCAN", "self-consistent": false}}, "method": {"name": "magnetocrystalline anisotropy, for the crystal as relaxed in r²SCAN", "program": "dft"}, "notes": ["The remaining notes are on the crystal's structure and ground state.", "r²SCAN puts the magnetic metals Cr, Fe and Co too low in energy beside many of their compounds, so one that has been made can seem unstable, most of all where that element is among its competing phases.", "r²SCAN can give a metal moments that are too large, or that the real one lacks, and can choose the wrong order."], "structure": {"cell": {"a": 5.363, "b": 2.978, "c": 6.18, "beta": 89.89}, "sites": [["Cr", "1a", 0, 0, 0], ["Fe", "1h", 0.5, 0.5, 0.5], ["As", "2m", 0.1821, 0, 0.3759], ["As", "2n", 0.3356, 0.5, 0.8604]], "relaxed_in": "r²SCAN", "starting_structure": "a calculated one from the Materials Project"}, "ground_state": {"method": "r²SCAN", "program": "dft", "energy_above_hull_meV_per_atom": 28, "magnetic_order": "antiferromagnetic"}, "notes_on_the_results": {"notes": ["The anisotropy is not settled, since the spins' response to spin–orbit coupling comes out unstable. An unstable response may be the method's fault, or the calculated collinear order may be no minimum."]}, "run_times": {"this_calculation": ["r²SCAN single point with force-theorem magnetic anisotropy, stopped by an error, 3 runs (12 atoms, 240 k-points, spin-polarised): 2.5 to 13 min each on 16 vCPUs (AMD EPYC), summing to 18 min."]}}